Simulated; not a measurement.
{"formula": "Ni2WSe4", "space_group": "I-42m", "property": "relaxed structure and formation energy", "method": {"name": "r²SCAN+rVV10", "program": "dft", "known_error": "On layered crystals in our tests, it missed measured formation enthalpies by 0.08 eV per atom and volumes by 1.9% on average. Its competing phases and elements may have used any of our builds. Put on one zero, their energies agreed within 0.13 meV per atom in nine of ten, but about one magnetic run in fifty ended in another state."}, "notes": ["A learned potential took the relaxation's first steps, and DFT finished it. No distortion of lower symmetry was looked for, except any that an order of spins or orbitals brings, so the crystal may be unstable against one.", "The values with spin–orbit coupling rest on a further run, with no atom moved and the spins started along c. All the others leave it out.", "The hull is built from a list of measured and predicted phases of these elements, in the same method. Most of those were relaxed by a learned potential and then loosely by DFT, which in a few left the potential's cell as it was.", "In our tests the cohesive energies of 22 transition metals missed by 0.4 eV per atom on average, and a compound carries its elements' errors in proportion.", "The states at the Fermi level are averaged over about 0.1 eV.", "The formation energy is relative to ferromagnetic fcc Ni, bcc W and trigonal Se.", "Our list of phases has no other structure of this formula, so none was compared.", "Without a U, r²SCAN+rVV10 can turn an insulating sulfide or selenide with moments into a metal, as r²SCAN did GaV₄S₈ in our tests, though most such metals had no gap in HSE06 either.", "r²SCAN+rVV10 can give a metal moments that are too large, or that the real one lacks, and can choose the wrong order."], "structure": {"cell": {"a": 5.47, "c": 10.568}, "sites": [["Ni", "4c", 0, 0.5, 0], ["W", "2a", 0, 0, 0], ["Se", "8i", 0.2471, 0.2471, 0.374]], "relaxed_in": "r²SCAN+rVV10", "before_relaxation": {"source": "a calculated one from the Alexandria database", "space_group": "I-42m", "cell": {"a": 5.529, "c": 11.659}, "sites": [["Ni", "4c", 0, 0.5, 0], ["W", "2a", 0, 0, 0], ["Se", "8i", 0.2487, 0.2487, 0.3838]]}}, "values": {"formation_energy_eV_per_atom": -0.336, "energy_above_hull_meV_per_atom": 133, "cohesive_energy_eV_per_atom": 4.48, "band_gap_eV": 0.0, "states_at_fermi_level_per_eV_per_atom": 0.58, "unenhanced_sommerfeld_coefficient_mJ_per_K2_per_mol_of_atoms": 1.36, "density_g_per_cm3": 6.48, "volume_Å3_per_atom": 22.58, "magnetic_order": "antiferromagnetic", "kind_of_order_is_decided_in_this_method": true, "net_moment_μB_per_formula_unit": 0.0, "formation_energy_with_spin_orbit_eV_per_atom": -0.328, "band_gap_with_spin_orbit_eV": 0.0, "states_at_fermi_level_with_spin_orbit_per_eV_per_atom": 0.57, "dimensions_of_bonding": 2, "is_polar": false, "nearest_neighbours_Å": {"Ni–Se": 2.35, "W–Se": 2.37}, "neighbours": {"Ni": "4 Se at 2.35 Å and 2 W at 2.73 Å [NiSe₄ tetrahedron]", "W": "4 Se at 2.37 Å and 4 Ni at 2.73 Å [WSe₄ tetrahedron]", "Se": "2 Ni at 2.35 Å and 1 W at 2.37 Å"}, "shortest_distances_of_other_pairs_Å": {"Ni–Ni": 3.87}, "lowest_mixture_of_other_formulas": [{"formula": "NiSe", "space_group": "P6_3/mmc", "share_of_atoms": 0.571, "formation_energy_eV_per_atom": -0.36, "structure_is_from": "the Materials Project"}, {"formula": "WSe2", "space_group": "P6_3/mmc", "share_of_atoms": 0.429, "formation_energy_eV_per_atom": -0.614, "structure_is_from": "the Materials Project"}], "energy_above_that_mixture_meV_per_atom": 133}, "notes_on_the_results": {"notes": ["Through its 4 Se, Ni shares edges with 2 W, and corners with 4 Ni (Ni–Se–Ni 111°). Through its 4 Se, W shares edges with 4 Ni.", "The strongest bonds, judged by their lengths, form layers, and the shortest contact between those is Se–Se at 3.79 Å."]}, "run_times": {"relaxation_and_ground_state": ["The learned potential PET-OMat, first guess at the structure, which DFT may not use (7 atoms): 9 s on 4 vCPUs (Intel Xeon).", "r²SCAN+rVV10 single point, 8 runs (7 atoms): from 15 s (288 k-points, light settings) to 29 s (288 k-points, spin-polarised, light settings) on 4 vCPUs (AMD EPYC), summing to 2.5 min.", "r²SCAN+rVV10 single point, 11 runs (spin-polarised, light settings): from 15 s (14 atoms, 144 k-points) to 1.9 min (28 atoms, 108 k-points) on 16 vCPUs (AMD EPYC), summing to 6.9 min.", "r²SCAN+rVV10 relaxation, 4 runs (spin-polarised): from 13 s (7 atoms, 245 k-points, 2 steps) to 35 s (14 atoms, 300 k-points, 5 steps) on 16 vCPUs (AMD EPYC), summing to 97 s.", "r²SCAN+rVV10 single point with band energies (14 atoms, 300 k-points, bands at 91 k-points, spin-polarised): 39 s on 16 vCPUs (AMD EPYC).", "r²SCAN+rVV10 single point with density of states (14 atoms, 64 k-points, 512-point k-mesh for the density of states, spin-polarised): 24 s on 16 vCPUs (AMD EPYC).", "r²SCAN+rVV10+SOC single point with density of states (14 atoms, 64 k-points, 512-point k-mesh for the density of states): 62 s on 16 vCPUs (AMD EPYC).", "Together these used 3.0 vCPU-hours."]}}